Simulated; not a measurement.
{"formula": "RbLuO2", "space_group": "R-3m", "property": "dielectric response", "method": {"name": "r²SCAN perturbation theory, at 0 K", "program": "dft", "known_error": "In our tests against measurements, in r²SCAN, electronic permittivities of main-group and closed-shell compounds were typically 4% too high (65 crystals), and static ones under 20 were 4% off (85, mostly measured at room temperature)."}, "notes": ["The indices and the reflectance, at normal incidence, hold well below the gap and above the vibrations, and the polarisability is by Clausius and Mossotti's relation. A single permittivity is a mean over directions, and the single index and the reflectance follow from the mean electronic permittivity. The principal indices are listed lowest first, and the birefringence is their spread.", "Tensors have x along a and y in the plane of a and b, and a Born tensor is that of the atom at its site's listed position, with a row for each direction of the field.", "The listed frequencies are harmonic, at Γ and transverse, with each degenerate set given once. Stability away from Γ wasn't calculated.", "The remaining notes are on the crystal's structure and ground state.", "The gap in r²SCAN is typically 20 to 30% too narrow, by our tests."], "structure": {"cell": {"a": 3.4, "c": 19.464}, "sites": [["Rb", "3a", 0, 0, 0], ["Lu", "3b", 0, 0, 0.5], ["O", "6c", 0, 0, 0.2246]], "relaxed_in": "r²SCAN", "starting_structure": "a measured one from the Crystallography Open Database"}, "values": {"static_permittivity": 14.4, "electronic_permittivity": 3.54, "ionic_permittivity": 10.8, "refractive_index": 1.88, "principal_refractive_indices": [1.813, 1.915, 1.915], "birefringence": 0.102, "reflectance_below_the_gap": 0.094, "electronic_polarisability_Å3_per_formula_unit": 7.11, "static_permittivity_tensor": [[16.7, 0, 0], [0, 16.7, 0], [0, 0, 9.81]], "electronic_permittivity_tensor": [[3.67, 0, 0], [0, 3.67, 0], [0, 0, 3.29]], "born_charges_e": [{"site": "Rb", "mean": 1.3, "tensor": [[1.08, 0, 0], [0, 1.08, 0], [0, 0, 1.74]]}, {"site": "Lu", "mean": 3.53, "tensor": [[4.09, 0, 0], [0, 4.09, 0], [0, 0, 2.42]]}, {"site": "O", "mean": -2.42, "tensor": [[-2.58, 0, 0], [0, -2.58, 0], [0, 0, -2.08]]}], "infrared_active_frequencies_cm-1": [71, 149, 237, 342], "permittivity_that_each_adds": [0.15, 1.07, 8.51, 1.11], "other_optical_frequencies_cm-1": [373, 498], "highest_polar_longitudinal_frequency_cm-1": 501}, "ground_state": {"method": "r²SCAN", "program": "dft", "energy_above_hull_meV_per_atom": 0, "magnetic_order": "none"}, "notes_on_the_results": {"notes": ["Of the 10.8 that the ions add to the mean permittivity, 8.51 comes from the vibration at 237 cm⁻¹ (kinetic energy 88% O and 12% Lu), 1.11 from that at 342 cm⁻¹ (79% O and 20% Lu) and 1.07 from that at 149 cm⁻¹ (70% Rb and 20% Lu). The lowest vibration that adds 0.1 or more is at 71 cm⁻¹ (70% Rb and 29% Lu), and adds 0.15. The polar vibrations' mean frequency, weighted by what each adds and taken over inverse squares, is 213 cm⁻¹.", "The lowest optical vibration's kinetic energy is 70% Rb and 29% Lu, and the highest one's 100% O.", "The structure's symmetry forbids piezoelectricity."]}, "run_times": {"this_property": ["r²SCAN DFPT Γ-point phonons, permittivity and Born charges with their ground state (4 atoms, 196 k-points, further k-points of its own for the field's response): 21 s on 4 vCPUs (AMD EPYC)."]}}